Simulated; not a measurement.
{"formula": "KMnScF6", "space_group": "P-31c", "property": "magnetic ground state among collinear orders", "method": {"name": "r²SCAN+U (U = 1.7 eV on Mn)", "program": "dft", "known_error": "On oxides and halides with a U in our tests, it told rightly whether a magnet has a net moment or is an antiferromagnet in 158 of 184, missed measured ordered moments by 0.3 μB on average, and gave an order to 10 of 11 that really have none. Its competing phases and elements may have used any of our builds. Put on one zero, their energies agreed within 0.13 meV per atom in nine of ten, but about one magnetic run in fifty ended in another state."}, "notes": ["The moments are spins alone, and a site's is that within a sphere whose radius is about 0.4 of its atom's shortest bond.", "In our tests on five chlorides and bromides, the gap in r²SCAN with a U was up to 1.5 eV too narrow. We have tested no fluoride, whose gap may be several eV too narrow."], "caution": "Some of these results are doubtful; see the notes after them.", "values": {"magnetic_order": "ferromagnetic", "kind_of_order_is_decided_in_this_method": false, "net_moment_μB_per_formula_unit": 5.0, "magnetisation_T": 0.39, "site_moments_μB": {"Mn": 4.28}, "list_of_orders": [{"order": "parallel spins", "energy_meV_per_magnetic_atom": 0}, {"order": "spins opposed in none of the Mn–Mn pairs at 5.60 Å and half at 6.38 Å", "energy_meV_per_magnetic_atom": 0.0}, {"order": "spins opposed in none of the Mn–Mn pairs at 5.60 Å and all at 6.38 Å", "energy_meV_per_magnetic_atom": 0.0}, {"order": "spins opposed in 2/3 of the Mn–Mn pairs at 5.60 Å and 1/3 at 6.38 Å", "energy_meV_per_magnetic_atom": 0.1}]}, "structure": {"cell": {"a": 5.599, "c": 11}, "sites": [["K", "2b", 0, 0, 0], ["Mn", "2c", "1/3", "2/3", 0.25], ["Sc", "2d", "2/3", "1/3", 0.25], ["F", "12i", 0.0136, 0.3841, 0.6496]], "relaxed_in": "r²SCAN+U (U = 1.7 eV on Mn)", "starting_structure": "a calculated one from the Alexandria database"}, "ground_state": {"method": "r²SCAN+U", "program": "dft", "energy_above_hull_meV_per_atom": 37}, "notes_on_the_results": {"notes": ["By their coarse meshes of k-points, the list's energies can be several meV off.", "The lowest orders that were compared lie within 1 meV per magnetic atom of each other, so in this method the crystal would order only below about 10 K, if at all, unless other pairs of spins couple more strongly.", "The magnetic order is undecided, since the lowest states are too close to rank with confidence. One of them has opposed spins and no net moment, and the values are for another.", "This is the lowest state found from six collinear starts. The list's distances and energies, per Mn, are from rougher runs with fewer k-points, on the structure relaxed from parallel spins. The gap depends on the order: in r²SCAN+U and on the same k-points, another state, with opposed spins and no net moment, has a gap that is 0.15 eV wider. The list leaves out further states, from +0.1 up."]}}